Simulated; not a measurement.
{"material": "amorphous Si₄O₅N₂", "defect": "interstitial N", "method": "These results are calculated by density functional theory, in the hybrid HSE06 unless a key names another functional. The film is modelled by 6 periodic cells, with no surface, which were chosen from 32 for a low energy, a wide gap and few dangling bonds. First learned NEP potentials quenched them from the melt at about 4 K/ps and a chosen density, with springs against gas molecules, and the learned PET-MAD-S 1.6 annealed those. r²SCAN then aged each by keeping whichever of over 100 local disturbances lowered it, and r²SCAN+rVV10 relaxed it to zero stress. Plain r²SCAN then relaxed its atoms once more. Each site is a random hollow of a cell. The film only relaxes about the defect, and isn't melted or annealed with it. The search can move the defect by a bond or more, and to another place at each charge. Our plane-wave PAW DFT code relaxed each charge at fixed volume and spin, first in r²SCAN (500 eV) from distorted starts and from the neighbouring charges' structures, and then in HSE06 (450 eV) from the best of those, at the k-point (¼, ¼, ¼), with Γ too for the band edges. Spin–orbit coupling and zero-point motion are left out. Charged cells have Kumagai and Oba's correction, and vertical levels that of Gake et al., both in our own code, with the film's dielectric constants from perturbation theory in r²SCAN, at Γ in one to three of its cells.", "known_error": "In our tests, mostly on vacancies, H and main-group guests in oxides and nitrides, a site's thermodynamic level in HSE06 moved by 0.05 eV in VASP at the same structures (root mean square), by 0.2 in a cell four times as large, and by 0.2 with 60% more starts, which moved a mean of six sites by 0.1. Most hardly moved, and a few by 1 eV or more. Those starts moved HSE06's vertical levels by 0.4 eV, and formation energies in both HSE06 and r²SCAN by 0.2, apart from two sites in Si₃N₄. Where we compared them, HSE06's gaps of such cells lay from about 1.5 eV under measured ones (SiO₂ and AlN) to about 1 over (Nb₂O₅), so whether a level near an edge is in a real film's gap isn't settled.", "check_against_measurements": "We found no measured level of an identified defect in an amorphous nitride. In HSE06, eleven vertical levels in amorphous oxides were 0.9 eV from measured absorption, photoemission and detrapping energies (root mean square), which misses our bar of 0.6, though an absorption also has the attraction that these leave out. The error in a change was 1.2 eV, against 2.1 for predicting none. HSE06's thermodynamic levels in two silicate glasses failed against redox potentials in melts: under 80% of pairs were in order, and changes were worse than predicting none. A melt compensates each charge and these cells don't, and the errors follow the defect's charge, by about 1 eV for each unit.", "warnings": ["Some of these results are doubtful; see the notes after them."], "definitions": "A level is the Fermi level at which two relaxed charges are equal in energy, whatever barrier lies between them. A vertical level keeps the atoms of its first charge, and has no attraction between electron and hole. Each method's edges are its own highest filled and lowest empty levels of the same cell with nothing added. They can be tail states, and they and the film's own traps can lie on the miscoordinated atoms that a fast quench leaves. U is the level at which a charge gains an electron less that at which it loses one. It is given only at sites where every carrier is on or beside the defect, so its mean needn't be the difference of the mean levels. A carrier counts as spread if under about half of it lies in a sphere of 15 atoms' volume. So small a cell can't hold a shallow, hydrogen-like state. A state with no unpaired electron is spin-restricted. Each method has its own state of each charge, which is the lowest that it found, except that one with a spread carrier has to be 0.7 eV lower to count, and one with a carrier trapped elsewhere 0.5 eV. Charges that weren't tried can be lower, as the film itself can trap further carriers. A bond is any contact within 0.45 Å of the covalent radii's sum that no third atom bridges at over 80°. Formation energies have the Fermi level at the method's own valence edge, and exchange atoms with N₂ molecules. They leave out what the glass itself gained, where undoing the defect shows a gain. An atom's spin or share is that in its Voronoi cell.", "charges_tried": ["+1", "0", "−1", "−2"], "charges_left_out_as_too_large_for_the_cell": ["−3"], "site": "4 of 6", "place_angstrom": [9.12, 6.33, 9.3], "the_host_cells_atoms_by_number_of_bonds_in_r2scan": {"N": {"3": 20}, "O": {"2": 50}, "Si": {"4": 40}}, "structure_before_relaxing_made_from_the_r2scan_host": {"lattice_angstrom": [[11.634, 0.081, 0.13], [0.072, 10.887, 0.218], [0.131, 0.229, 11.407]], "positions_angstrom": {"N1": [5.5, 7.4, 11.11], "N2": [5.78, 10.94, 4.86], "N3": [0.69, 7.97, 0.64], "N4": [2.12, 9.98, 9.23], "N5": [9.8, 7.62, 12.07], "N6": [10.91, 5.09, 2.33], "N7": [3.94, 0.5, 9.6], "N8": [4.57, 8.75, 9.26], "N9": [9.28, 4.69, 0.34], "N10": [4.95, 4.87, 10.03], "N11": [6.13, 4.45, 7.3], "N12": [11.59, 7.49, 3.46], "N13": [0.51, 0.34, 4.69], "N14": [11.84, 6.14, 11.01], "N15": [1.89, 5.86, 1.93], "N16": [-0.2, 3.01, 0.3], "N17": [7.74, 4.02, 9.64], "N18": [2.92, 6.78, 10.64], "N19": [6.68, 0.52, 10.71], "N20": [10.61, 3.16, 5.19], "O21": [3.92, 6.02, 3.93], "O22": [7.98, 4.08, 4.97], "O23": [8.92, 4.46, 7.3], "O24": [6.73, 4.95, 0.52], "O25": [9.63, 2.28, 8.35], "O26": [8.79, 9.92, 0.2], "O27": [10.57, 6.12, 5.68], "O28": [1.85, 9.17, 4.85], "O29": [2.54, 2.8, 7.56], "O30": [9.46, 2.97, 2.76], "O31": [3.2, 11.35, 3.69], "O32": [6.92, 0.56, 2.13], "O33": [2.06, 4.56, 9.42], "O34": [8.93, 7.74, 4.4], "O35": [6.54, 7.03, 8.44], "O36": [5.43, 2.13, 3.46], "O37": [8.08, 1.61, 4.38], "O38": [3.67, 5.8, 7.96], "O39": [4.35, 5.2, 1.32], "O40": [0.36, 2.37, 2.86], "O41": [11.3, 8.68, 9.73], "O42": [5.16, 6.63, 6.15], "O43": [5.59, 2.44, 9.02], "O44": [0.9, 9.08, 7.18], "O45": [1.57, 0.88, 11.17], "O46": [10.46, 4.46, 9.43], "O47": [3.73, 4.32, 5.83], "O48": [0.88, 5.04, 4.41], "O49": [5.04, 1.81, 0.3], "O50": [1.63, 2.74, 5.1], "O51": [3.3, 9.46, 11.58], "O52": [7.85, 8.63, 2.26], "O53": [4.09, 7.69, 2.33], "O54": [0.49, 4.34, 7.08], "O55": [3.92, 1.74, 5.64], "O56": [10.64, 1.11, 10.55], "O57": [4.25, 10.2, 7.05], "O58": [8.82, 10.91, 9.17], "O59": [4.41, 8.71, 4.84], "O60": [7.68, 6.39, 6.2], "O61": [1.29, 9.88, 2.48], "O62": [11.31, 11.01, 8.44], "O63": [7.36, 8.97, 9.81], "O64": [6.49, 8.84, 6.5], "O65": [10.79, 8.93, 5.56], "O66": [0.68, 2.49, 9.22], "O67": [7.64, 2.49, 0.63], "O68": [10.43, 9.51, 2.14], "O69": [8.31, 6.04, 2.57], "O70": [6.32, 7.25, 3.83], "Si71": [7.95, 4.17, 11.35], "Si72": [6.58, 1.28, 0.72], "Si73": [6.5, 7.27, 6.83], "Si74": [11.42, 4.7, 5.72], "Si75": [4.72, 7.48, 3.86], "Si76": [5.26, 1.36, 10.18], "Si77": [3.51, 6.12, 2.35], "Si78": [9.15, 8.89, 1.35], "Si79": [1.83, 10.48, 3.87], "Si80": [2.94, 2.93, 6.01], "Si81": [4.4, 1.12, 4.25], "Si82": [6.09, 8.05, 9.62], "Si83": [3.78, 10.1, 8.61], "Si84": [0.57, 9.61, 8.66], "Si85": [5.26, 9.67, 5.84], "Si86": [7.92, 10.36, 10.37], "Si87": [3.96, 8.17, 10.79], "Si88": [9.54, 5.86, 1.53], "Si89": [7.63, 4.78, 6.4], "Si90": [11.87, 8.76, 2.27], "Si91": [5.44, 5.73, 11.47], "Si92": [0.53, 9.64, 5.71], "Si93": [7.81, 7.39, 3.3], "Si94": [6.11, 3.98, 9.0], "Si95": [10.92, 4.71, 10.96], "Si96": [0.54, 5.82, 3.02], "Si97": [-0.7, 3.27, 1.98], "Si98": [10.08, 0.9, 9.03], "Si99": [10.47, 7.53, 4.8], "Si100": [3.39, 5.48, 9.53], "Si101": [2.67, 10.72, 10.69], "Si102": [0.36, 1.9, 10.71], "Si103": [11.21, 7.77, 11.09], "Si104": [0.3, 2.05, 4.48], "Si105": [6.72, 1.08, 3.67], "Si106": [1.36, 3.61, 8.29], "Si107": [9.04, 2.97, 4.35], "Si108": [9.17, 3.78, 8.72], "Si109": [1.47, 6.44, 0.34], "Si110": [4.63, 5.24, 6.79], "N111": [9.12, 6.33, 9.3]}}, "gap_in_hse06_ev": 5.61, "gap_in_r2scan_ev": 4.63, "levels": [{"charges": "+1/0", "above_valence_edge_in_hse06_ev": 1.43, "below_conduction_edge_in_hse06_ev": 4.18, "above_valence_edge_in_r2scan_ev": 0.74}, {"charges": "0/−1", "above_valence_edge_in_hse06_ev": 3.32, "below_conduction_edge_in_hse06_ev": 2.29, "above_valence_edge_in_r2scan_ev": 2.61}, {"charges": "−1/−2", "above_valence_edge_in_hse06_ev": 4.76, "below_conduction_edge_in_hse06_ev": 0.85, "above_valence_edge_in_r2scan_ev": 3.91}], "vertical_levels": [{"from_charge": "+1", "to_charge": "0", "above_valence_edge_in_hse06_ev": 2.97, "below_conduction_edge_in_hse06_ev": 2.64}, {"from_charge": "0", "to_charge": "+1", "above_valence_edge_in_hse06_ev": -0.03, "below_conduction_edge_in_hse06_ev": 5.64, "notes_on_hse06": ["Here it lies within the valence band."]}, {"from_charge": "0", "to_charge": "−1", "above_valence_edge_in_hse06_ev": 4.72, "below_conduction_edge_in_hse06_ev": 0.89}, {"from_charge": "−1", "to_charge": "0", "above_valence_edge_in_hse06_ev": 1.95, "below_conduction_edge_in_hse06_ev": 3.66}], "u_by_charge_in_hse06_ev": {"0": 1.89, "−1": 1.44}, "states_in_hse06": [{"charge": "+1", "unpaired_electrons": 0, "carriers": "on or beside the defect", "lowest_of_the_charges_tried_at_fermi_levels": "below 1.43 eV", "formation_energy_in_hse06_ev": 1.85, "formation_energy_in_r2scan_ev": 2.41, "correction_included_in_hse06_ev": 0.4, "bonds_of_the_added_N": "N at 1.24, Si at 1.76 Å", "N_atoms_that_moved_over_1.2_angstrom_and_may_have_moved_the_defect": 1, "new_bonds_between_anions": ["N14–N111 at 1.24 Å"], "unpaired_electrons_tried_in_either_method": [0, 2], "starts": {"HSE06": 1, "r²SCAN": 25}, "largest_force_ev_per_angstrom": 0.041, "relaxed_positions_of_atoms_that_moved_over_0.15_angstrom": {"N4": [2.16, 10.14, 9.13], "N6": [11.0, 5.09, 2.15], "N14": [11.94, 5.8, 10.99], "N16": [-0.32, 2.78, 0.37], "N19": [6.8, 0.65, 10.64], "O25": [9.35, 2.18, 8.3], "O41": [11.29, 9.2, 9.81], "O46": [10.4, 4.16, 9.47], "O56": [10.63, 1.04, 10.4], "O58": [8.9, 10.7, 9.11], "O62": [11.34, 11.22, 8.22], "Si84": [0.61, 9.87, 8.56], "Si95": [10.81, 4.38, 10.99], "Si103": [11.16, 8.17, 11.02], "N111": [11.26, 6.57, 10.29]}}, {"charge": "0", "unpaired_electrons": 1, "carriers": "on or beside the defect", "lowest_of_the_charges_tried_at_fermi_levels": "above 1.43 eV and below 3.32 eV", "formation_energy_in_hse06_ev": 3.28, "formation_energy_in_r2scan_ev": 3.15, "bonds_of_the_added_N": "N at 1.37, Si at 1.71 Å", "N_atoms_that_moved_over_1.2_angstrom_and_may_have_moved_the_defect": 1, "new_bonds_between_anions": ["N14–N111 at 1.37 Å"], "atoms_with_most_spin": [{"atom": "N111", "spin": 0.6}, {"atom": "N14", "spin": 0.28, "from_the_added_atom_angstrom": 1.4, "bonds": "N at 1.37, Si at 1.72, Si at 1.77 Å"}], "unpaired_electrons_tried_in_either_method": [1, 3], "starts": {"HSE06": 1, "r²SCAN": 26}, "largest_force_ev_per_angstrom": 0.027, "relaxed_positions_of_atoms_that_moved_over_0.15_angstrom": {"N4": [2.14, 10.14, 9.14], "N14": [11.99, 5.77, 11.02], "N16": [-0.32, 2.83, 0.37], "N19": [6.79, 0.65, 10.65], "O25": [9.38, 2.22, 8.29], "O41": [11.26, 9.26, 9.86], "O46": [10.42, 4.2, 9.48], "O58": [8.89, 10.75, 9.11], "O62": [11.34, 11.24, 8.24], "Si84": [0.58, 9.87, 8.59], "Si95": [10.86, 4.48, 11.0], "Si103": [11.2, 8.07, 10.97], "N111": [11.48, 6.63, 10.09]}}, {"charge": "−1", "unpaired_electrons": 0, "carriers": "on or beside the defect", "lowest_of_the_charges_tried_at_fermi_levels": "above 3.32 eV and below 4.76 eV", "formation_energy_in_hse06_ev": 6.6, "formation_energy_in_r2scan_ev": 5.76, "correction_included_in_hse06_ev": 0.29, "bonds_of_the_added_N": "N at 1.49, Si at 1.64 Å", "N_atoms_that_moved_over_1.2_angstrom_and_may_have_moved_the_defect": 1, "new_bonds_between_anions": ["N5–N111 at 1.49 Å"], "other_minima": [{"uncorrected_energy_over_this_in_hse06_ev": 0.22, "unpaired_electrons": 0}, {"uncorrected_energy_over_this_in_hse06_ev": 0.73, "unpaired_electrons": 2}, {"uncorrected_energy_over_this_in_hse06_ev": 0.78, "unpaired_electrons": 0}], "unpaired_electrons_tried_in_either_method": [0, 2], "starts": {"HSE06": 4, "r²SCAN": 27}, "largest_force_ev_per_angstrom": 0.016, "relaxed_positions_of_atoms_that_moved_over_0.15_angstrom": {"N1": [5.4, 7.56, 11.09], "N3": [0.5, 7.95, 0.51], "N4": [2.19, 10.26, 9.13], "N5": [9.44, 7.53, 12.29], "N7": [4.14, 0.41, 9.64], "N8": [4.37, 8.64, 9.12], "N13": [0.56, 0.36, 4.52], "N19": [6.9, 0.91, 10.6], "O23": [8.87, 4.26, 7.36], "O24": [6.77, 5.28, 0.47], "O25": [9.5, 2.14, 8.6], "O26": [8.33, 9.89, 0.46], "O28": [1.86, 9.17, 4.56], "O31": [3.21, 11.33, 3.48], "O34": [8.93, 7.78, 4.61], "O41": [11.77, 8.49, 9.33], "O43": [5.41, 2.59, 9.05], "O44": [1.28, 9.38, 6.98], "O45": [1.75, 1.05, 11.15], "O51": [3.17, 9.46, 11.5], "O52": [7.77, 8.63, 2.57], "O55": [3.82, 1.66, 5.5], "O56": [10.83, 0.95, 10.6], "O57": [4.43, 10.31, 7.07], "O58": [9.04, 10.61, 9.36], "O61": [1.16, 9.91, 2.27], "O63": [6.91, 9.41, 9.68], "O65": [10.94, 8.88, 5.65], "O67": [7.39, 2.78, 0.88], "O68": [10.29, 9.53, 2.09], "O69": [8.38, 5.96, 2.88], "O70": [6.31, 7.13, 3.98], "Si71": [7.88, 4.33, 11.43], "Si78": [8.94, 8.84, 1.47], "Si79": [1.81, 10.49, 3.62], "Si82": [5.95, 8.16, 9.57], "Si84": [0.76, 9.7, 8.46], "Si87": [3.82, 8.19, 10.69], "Si88": [9.47, 5.82, 1.67], "Si90": [11.71, 8.75, 2.13], "Si91": [5.42, 5.91, 11.47], "Si92": [0.67, 9.67, 5.55], "Si93": [7.83, 7.34, 3.52], "Si98": [10.16, 0.77, 9.12], "Si103": [11.21, 7.77, 10.69], "Si108": [9.09, 3.68, 8.83], "N111": [9.57, 7.83, 10.84]}}, {"charge": "−2", "unpaired_electrons": 1, "carriers": "on or beside the defect", "lowest_of_the_charges_tried_at_fermi_levels": "above 4.76 eV", "formation_energy_in_hse06_ev": 11.36, "formation_energy_in_r2scan_ev": 9.67, "correction_included_in_hse06_ev": 1.15, "bonds_of_the_added_N": "Si at 1.74, Si at 1.81 Å", "atoms_with_most_spin": [{"atom": "N111", "spin": 0.85}], "unpaired_electrons_tried_in_either_method": [1], "starts": {"HSE06": 1, "r²SCAN": 22}, "largest_force_ev_per_angstrom": 0.03, "relaxed_positions_of_atoms_that_moved_over_0.15_angstrom": {"N4": [2.25, 10.19, 9.08], "N5": [9.88, 7.63, 12.31], "N7": [4.16, 0.41, 9.6], "N16": [-0.24, 2.73, 0.46], "N19": [6.92, 0.69, 10.65], "O23": [8.75, 4.16, 7.24], "O25": [9.5, 2.16, 8.54], "O41": [11.54, 9.0, 9.81], "O45": [1.73, 0.95, 11.09], "O46": [10.35, 4.49, 9.23], "O56": [10.81, 0.88, 10.51], "O58": [9.03, 10.66, 9.18], "O62": [11.4, 11.13, 8.25], "O63": [7.16, 9.15, 9.77], "O67": [7.67, 2.62, 0.72], "Si76": [5.41, 1.36, 10.16], "Si84": [0.7, 9.77, 8.59], "Si95": [10.38, 5.61, 10.37], "Si103": [11.06, 7.86, 10.93], "N111": [9.77, 7.16, 9.86]}}], "notes_on_the_results": {"warnings": ["HSE06 often shares a hole between two O in silica, as at five of our six sites of Al there, where spin resonance finds it on one."]}}